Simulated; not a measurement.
{"formula": "Ti2GeC", "space_group": "P6_3/mmc", "property": "relaxed structure and ground state", "method": {"name": "vdW-DF3-opt2", "program": "VASP 6.6.1", "in_general": "The crystal is relaxed with density functional theory in VASP, a plane-wave PAW code, using vdW-DF3-opt2, a nonlocal van der Waals functional, with spin. DFT starts from a learned potential's guess (PET-MAD or PET-OMat) where that lies near the starting structure, and from the starting structure too where the guess goes far. A few collinear magnetic orders are tried wherever a moment survives, and the relaxation keeps the starting symmetry unless such an order lowers it. All this is at 0 K, for perfectly ordered crystals, without zero-point energy, spin–orbit coupling or a Hubbard U. VASP gives the energies, forces and stresses, and our own optimiser moves the atoms and the cell, with the stress corrected for the finite cutoff."}, "structure": {"cell": {"a": 3.074, "c": 12.894}, "sites": [["Ti", "4f", "1/3", "2/3", 0.5894], ["Ge", "2c", "1/3", "2/3", 0.25], ["C", "2a", 0, 0, 0]], "relaxed_in": "vdW-DF3-opt2", "starting_structure": "a calculated one from the Materials Project", "before_relaxation": {"space_group": "P6_3/mmc", "cell": {"a": 3.087, "c": 12.916}, "sites": [["Ti", "4f", "1/3", "2/3", 0.5893], ["Ge", "2c", "1/3", "2/3", 0.25], ["C", "2a", 0, 0, 0]]}}, "values": {"volume_Å3_per_atom": 13.19, "density_g_per_cm3": 5.68, "formation_energy_eV_per_atom": -0.881, "band_gap_eV": 0.0, "magnetic_order": "none"}, "notes_on_the_results": {"notes": ["Relaxed Ti₂GeC: space group P6_3/mmc, 8 atoms in the primitive cell, 13.19 Å³ per atom, 5.68 g/cm³", "Neighbours: Ti has 3 C at 2.12 Å, 3 Ge at 2.73 Å and 9 Ti (3 at 2.91 and 6 at 3.07 Å). Ge has 6 Ti at 2.73 Å and 6 Ge at 3.07 Å [anticuboctahedron]. C has 6 Ti at 2.12 Å [CTi₆ octahedron, angles 87 to 93°].", "Formation energy: −0.881 eV per atom, from ω-Ti (space group P6/mmm; vdW-DF3-opt2 puts this form 12 meV per atom lower than hcp Ti), Ge (space group Fd-3m) and graphite (space group P6_3/mmc).", "Magnetism: no moments. No lower state came from starting with parallel spins.", "Band gap (vdW-DF3-opt2): none, so it is a metal. The density of states at the Fermi level, averaged over about 0.1 eV, is 0.45 per eV per atom."]}, "run_times": {"this_calculation": ["VASP, vdW-DF3-opt2 single point, 4 runs (8 atoms): from 47 s (300 k-points, light settings) to 90 s (507 k-points) on 16 vCPUs (AMD EPYC), summing to 4.7 min.", "The learned potential PET-OMat, finite-difference Hessian to precondition DFT's relaxation, 2 runs (8 atoms): 8 to 12 s each on 4 vCPUs (AMD EPYC).", "VASP, vdW-DF3-opt2 relaxation, 2 runs (8 atoms): 2.9 min (300 k-points, 4 steps) and 3.1 min (507 k-points, 3 steps) on 16 vCPUs (AMD EPYC).", "VASP, vdW-DF3-opt2 single point with band energies (8 atoms, 507 k-points, bands at 114 k-points): 1.9 min on 16 vCPUs (AMD EPYC).", "Together these used 3.4 vCPU-hours."]}}